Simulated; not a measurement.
{"property": "core-level binding energies and their shifts (XPS)", "surface": "hydroxylated monoclinic HfO₂(-111), with 2.3 terminal OH, 2.3 bridging OH and 2.3 H₂O per nm²", "species": "What this step leaves on the surface.", "step": "First ligand exchange, on hydroxylated monoclinic HfO₂(-111), with 2.3 terminal OH, 2.3 bridging OH and 2.3 H₂O per nm²: SiH(NMe₂)₃ binds at O–H and loses NMe₂ as HNMe₂", "equation": "O–H* + SiH(NMe₂)₃ → O–SiH(NMe₂)₂* + HNMe₂", "notation": "A star marks what is bound to the surface. NMe₂ is dimethylamido.", "molecules": ["SiH(NMe₂)₃, tris(dimethylamino)silane (3DMAS)", "HNMe₂, dimethylamine"], "structure_from": "r²SCAN+rVV10 in our DFT code relaxed it, after a search with a learned potential. In that functional the step's energy is -1.42 eV, where a negative one is downhill. That doesn't show that the step occurs, and the product may have lower forms.", "series": ["Core levels after a step on several surfaces: SiH(NMe₂)₃ binds at X–H and loses NMe₂ as HNMe₂, changing the surface", "Core levels after a step on hydroxylated monoclinic HfO₂(-111), with 2.3 terminal OH, 2.3 bridging OH and 2.3 H₂O per nm²: a precursor of Si binds at O–H and loses NMe₂ as HNMe₂, changing the rest of the precursor"], "slab": "The slab was cut from the bulk crystal, with 3 trilayers, of which the lowest is held. Water was partly split on it, at places that were sought with the learned potential PET-MAD and ranked in r²SCAN+rVV10. Its back has the same ending, which is held too. Here its cell has 84 O, 36 Hf, 36 H, Si, 4 C and 2 N in all, on 1.31 nm², which makes 0.76 of the added species per nm².", "definition": "A binding energy is the energy that takes one electron out of that atom's core shell, with the other electrons relaxed and the nuclei held, as in the main line of an X-ray photoelectron spectrum (XPS). It counts from the clean face's vacuum level, with the substrate's own lines held where they are on the clean face, as spectra are aligned in practice. A measured spectrum counts from the sample's Fermi level, and so lies several eV lower, so it's the distances between the lines here, the substrate's included, that compare with one. A shift is this line less the other, so that a positive one is a higher binding energy. Its initial-state part is the change in the depth of the shell's Kohn–Sham level without a hole, and its final-state part is the rest, which is negative where the hole is better screened. Satellites, multiplets and vibrations are left out.", "method": "Plane-wave PAW DFT in VASP 6.6.1, in r²SCAN, HSE06 and PBEsol, all on that one structure, with a cutoff of 450 eV, real-space projectors, Gaussian smearing of 0.05 eV, the Γ point, and the Coulomb kernel cut off across the vacuum. The PAW files are O, Hf_sv_GW, H, Si_GW, C and N_GW. Each energy is the difference of two self-consistent total energies, with and without the hole (ΔSCF). The hole is spherical and has no spin, and the rest of the core is frozen. The runs have no spin. The electron leaves the slab. Our own classical correction turns the thin slab, with a hole in every cell, into a thick solid with one hole. It treats the hole as a charge in a layered dielectric (after Komsa and Pasquarello, Phys. Rev. Lett. 110, 095505, 2013), whose permittivity is the slab's own answer to a field in r²SCAN. With a hole the bands' fillings are held, with few or no empty bands, so VASP's warnings of too few bands and of their order are expected. The energy is minimised until a step gains under 3 meV, or for at most 16 steps (twice, if those still gain over 30), in PBEsol from the ground state's orbitals, and then in each other functional from the last one's. That aims at the state which grows out of the ground state, though where the hole pulls an empty level down, electrons can drift into it. Charges are Bader's, from critic2, and count the hole's own. They're only a rough guide to a shift, since a hole makes its atom's basin swell, and the border between two atoms of one element moves easily. So a species' gain of Bader electrons overstates what the hole draws from the slab, most of all where its atom is bonded to the surface. A bond here is a distance within about 0.4 Å of the sum of two covalent radii. For H that is 0.3 Å, so a line's fragment may be named without an H that bridges to the surface.", "scale": "The calculation gives only differences, so each functional is made to match one measured line of each element, which no shift depends on: Si 2p3/2 at 107.1 eV in SiH4 gas (our estimate from the 107.3 eV that Ozaki et al., 2016 give for Si 2p, which we take for the doublet's centre); N 1s at 405.52 eV in NH3 gas (as given by Jana and Herbert, 2023); C 1s at 290.84 eV in CH4 gas (as given by Wang and Chong, 2025); Hf 4f7/2 at 14.2 eV from the Fermi level in hafnium (as given by the X-Ray Data Booklet), with HSE06 made to match r²SCAN on HfCl4 gas instead; O 1s at 539.9 eV in H2O gas (as given by Ozaki et al., 2016). ", "known_errors": "Our lab check was on OH, water and small molecules on oxides, half of them on TiO₂. r²SCAN missed 14 measured shifts between two lines of one element in one sample by 0.30 eV on average, or 11% of their mean size (HSE06 by 0.31 eV and PBEsol by 0.29 eV), and by 1.1 at most, and had the right sign in 14 of the 14 of 0.2 eV or more. It missed 4 distances between lines of unlike elements by 0.34 eV on average, or 0.16% (HSE06 by 0.26 eV and PBEsol by 0.53 eV), and by 0.5 at most. That met our own marks. It had no case like this one, with such a species on this sort of substrate, so these values' errors may be larger. A transition metal's own line in a compound is less sure: r²SCAN missed 6 measured shifts of Ti, Cr, Fe and Co between gases by 0.45 eV on average, or 18% (HSE06 by 0.30 eV). The scale of Hf is set in a metallic crystal, and carries over to other materials less well. On such scales r²SCAN's binding energies of gases were off from measurements by -0.1 to +0.1 eV for Sn, -1.2 to -0.3 eV for Ti, -1.1 to -0.3 eV for Cr, +0.3 to +0.4 eV for Fe and +0.2 to +0.9 eV for Co (at most 0.3%), and no other element was tested. A distance between such a line and another element's has that error too, and shifts between like compounds should be surer. On the molecules by which we chose the PAW files, r²SCAN's shifts differed on average from those of all-electron PySCF, whose whole core relaxes, by 0.18 eV for Si (7%; 6 molecules; 0.11 eV in the final-state part alone), 0.04 eV for N (1%; 8 molecules; 0.02 eV in the final-state part alone), 0.05 eV for C (1%; 10 molecules; 0.03 eV in the final-state part alone), 0.04 eV for Hf (2%; 3 molecules; 0.25 eV in the final-state part alone) and 0.03 eV for O (2%; 8 molecules; 0.05 eV in the final-state part alone). In tests on a few insulators and semiconductors, a line moved by 0.03 eV on average and 0.16 at most with the holes twice as far apart, at the same coverage (21 holes, in PBEsol); by 0.03 eV on average and 0.10 at most with a thicker slab (9 holes, in PBEsol); by 0.01 eV on average and 0.08 at most with a finer k-mesh (15 holes, in PBEsol); by 0.03 eV on average and 0.13 at most with a cutoff of 600 eV and exact projectors (9 holes, in r²SCAN). Between our thin slabs of one compound, the distance of the substrate's own lines from each other varies by up to about 0.4 eV (0.7 in SrTiO₃). No shift of a surface species from a free molecule was checked against measurements, and such a one also has the error of the face's vacuum level. The lines are for this coverage, and include the field of the species in the other cells. In three PBEsol tests outside metals, a quarter of the coverage moved a line by 0.14 to 0.37 eV, or 14 to 27% of the species' change to the vacuum level. A line also depends on its structure: bonds 0.02 Å shorter moved one molecule's Hf 4f by 0.22 eV.", "substrate": {"about": "Its own lines are of a hole on one atom near the clean slab's middle, which is only 5 Å under its outermost atoms, moved by their initial-state shifts to the mean of that element's atoms there.", "binding_energy_eV": {"Hf 4f7/2": {"r²SCAN": 20.85, "HSE06": 20.83, "PBEsol": 20.5}, "O 1s": {"r²SCAN": 534.74, "HSE06": 534.72, "PBEsol": 534.89}}, "standard_deviation_of_those_atoms'_levels_in_r²SCAN_eV": {"Hf": 0.04, "O": 0.27}, "electronic_permittivity_in_the_slab's_middle_in_r²SCAN": 4.5, "change_of_the_vacuum_level_from_the_clean_face's_in_r²SCAN_eV": -0.5}, "lines": [{"line": "Si 2p3/2", "atom": "Si1", "which_is": "Si in C4H13N2Si, bonded to H and 2 N, and to O of the surface", "atoms_like_it_with_itself": 1, "bond_lengths_ang": {"H": [1.48], "N": [1.71, 1.8], "surface O": [1.61]}, "height_over_the_clean_face's_outermost_heavy_atom_ang": 0.8, "binding_energy_eV": {"r²SCAN": 105.97, "HSE06": 106.03, "PBEsol": 105.86}, "shifts": [{"from": "free SiH(NMe2)3's Si bonded to H and 3 N", "eV": {"r²SCAN": -0.19, "HSE06": -0.17, "PBEsol": -0.23}, "initial-state_part_in_r²SCAN_eV": 0.79, "final-state_part_in_r²SCAN_eV": -0.98}], "in_r²SCAN": {"bader_charge_without_and_with_the_hole_e": [3.0, 2.8], "species'_gain_of_bader_electrons_with_the_hole": 0.29, "correction_for_the_hole's_images_already_included_eV": 2.84}}, {"line": "N 1s", "atom": "N2", "which_is": "N in C4H13N2Si, bonded to 2 C and Si, and to Hf of the surface", "atoms_like_it_with_itself": 1, "bond_lengths_ang": {"C": [1.48, 1.48], "Si": [1.8], "surface Hf": [2.45]}, "height_over_the_clean_face's_outermost_heavy_atom_ang": 0.5, "binding_energy_eV": {"r²SCAN": 403.66, "HSE06": 403.74, "PBEsol": 403.76}, "shifts": [{"from": "free SiH(NMe2)3's N bonded to 2 C and Si", "eV": {"r²SCAN": -0.09, "HSE06": -0.05, "PBEsol": -0.15}, "initial-state_part_in_r²SCAN_eV": 1.23, "final-state_part_in_r²SCAN_eV": -1.32}], "in_r²SCAN": {"bader_charge_without_and_with_the_hole_e": [-1.5, -1.32], "species'_gain_of_bader_electrons_with_the_hole": 0.19, "correction_for_the_hole's_images_already_included_eV": 2.79}}, {"line": "C 1s", "atom": "C3", "which_is": "C in C4H13N2Si, bonded to 3 H and N", "atoms_like_it_with_itself": 4, "bond_lengths_ang": {"H": [1.09, 1.09, 1.1], "N": [1.48]}, "height_over_the_clean_face's_outermost_heavy_atom_ang": 1.2, "binding_energy_eV": {"r²SCAN": 290.28, "HSE06": 290.32, "PBEsol": 290.21}, "shifts": [{"from": "free SiH(NMe2)3's C bonded to 3 H and N", "eV": {"r²SCAN": -0.85, "HSE06": -0.82, "PBEsol": -0.9}, "initial-state_part_in_r²SCAN_eV": 0.33, "final-state_part_in_r²SCAN_eV": -1.18}], "in_r²SCAN": {"bader_charge_without_and_with_the_hole_e": [0.27, -0.81], "species'_gain_of_bader_electrons_with_the_hole": 0.14, "range_of_the_like_atoms'_initial-state_shifts_from_this_one_eV": [-0.29, 0.27], "correction_for_the_hole's_images_already_included_eV": 2.84}}, {"line": "N 1s", "atom": "N4", "which_is": "N in C4H13N2Si, bonded to 2 C and Si", "atoms_like_it_with_itself": 1, "bond_lengths_ang": {"C": [1.45, 1.45], "Si": [1.71]}, "height_over_the_clean_face's_outermost_heavy_atom_ang": 2.3, "binding_energy_eV": {"r²SCAN": 403.52, "HSE06": 403.58, "PBEsol": 403.63}, "shifts": [{"from": "free SiH(NMe2)3's N bonded to 2 C and Si", "eV": {"r²SCAN": -0.23, "HSE06": -0.21, "PBEsol": -0.28}, "initial-state_part_in_r²SCAN_eV": 0.61, "final-state_part_in_r²SCAN_eV": -0.84}], "in_r²SCAN": {"bader_charge_without_and_with_the_hole_e": [-1.56, -1.33], "species'_gain_of_bader_electrons_with_the_hole": 0.13, "correction_for_the_hole's_images_already_included_eV": 3.05}}, {"line": "Hf 4f7/2", "atom": "Hf5", "which_is": "surface Hf bonded to 6 O, and to N of the species", "atoms_like_it_with_itself": 1, "bond_lengths_ang": {"O": [2.07, 2.09, 2.16, 2.18, 2.18, 2.19], "species N": [2.45]}, "height_over_the_clean_face's_outermost_heavy_atom_ang": -1.9, "binding_energy_eV": {"r²SCAN": 21.03, "HSE06": 21.04, "PBEsol": 20.66}, "shifts": [{"from": "the substrate's own line", "eV": {"r²SCAN": 0.18, "HSE06": 0.22, "PBEsol": 0.16}, "initial-state_part_in_r²SCAN_eV": 0.16, "final-state_part_in_r²SCAN_eV": 0.02}], "in_r²SCAN": {"bader_charge_without_and_with_the_hole_e": [2.66, 2.77], "correction_for_the_hole's_images_already_included_eV": 2.5}}, {"line": "O 1s", "atom": "O6", "which_is": "surface O bonded to Hf, and to Si of the species", "atoms_like_it_with_itself": 1, "bond_lengths_ang": {"Hf": [2.1], "species Si": [1.61]}, "hydrogen_bonds": ["accepted from O, 1.68 Å from the H"], "height_over_the_clean_face's_outermost_heavy_atom_ang": -0.3, "binding_energy_eV": {"r²SCAN": 535.47, "HSE06": 535.42, "PBEsol": 535.55}, "shifts": [{"from": "the substrate's own line", "eV": {"r²SCAN": 0.73, "HSE06": 0.7, "PBEsol": 0.66}, "initial-state_part_in_r²SCAN_eV": 0.12, "final-state_part_in_r²SCAN_eV": 0.61}], "in_r²SCAN": {"bader_charge_without_and_with_the_hole_e": [-1.51, -0.88], "correction_for_the_hole's_images_already_included_eV": 2.68}}], "agreement_of_the_functionals": {"shifts_whose_sign_they_agree_on": 5, "shifts_whose_sign_they_disagree_on": 0, "other_shifts_within_0.1_eV_of_zero_in_one_or_more": 1, "their_mean_span": "0.07 eV, or 19% of the shifts' mean size"}, "clean_face's_top_atoms'_binding_energies_in_r²SCAN_eV": ["O bonded to 2 H and Hf, 0.0 Å deep: 537.98", "Hf bonded to 6 O, 2.1 Å deep: 21.13", "O bonded to H and Hf, 0.3 Å deep: 535.97", "O bonded to H and 2 Hf, 1.0 Å deep: 536.33", "Hf bonded to 7 O, 2.6 Å deep: 21.05", "O bonded to 3 Hf, 1.7 Å deep: 534.41", "O bonded to 4 Hf, 3.0 Å deep: 535.10", "O bonded to 3 Hf, 2.3 Å deep: 534.28"], "structure": {"about": "In Å, with z along the outward normal. The atoms with lines are numbered, and the rest of the species and the slab's nearest atoms follow.", "cell_ang": [[11.87, 0.0, 0.0], [-4.945, 11.033, 0.0], [0.0, 0.0, 26.0]], "atoms": ["Si1 0.00 0.00 0.00", "N2 1.77 -0.08 -0.29", "C3 2.44 1.03 0.42", "N4 -0.48 -0.63 1.52", "Hf5 2.25 0.08 -2.69", "O6 -0.73 -0.85 -1.16", "H -0.33 1.44 0.04", "C -0.42 0.15 2.73", "C -0.74 -2.03 1.74", "H -0.28 1.21 2.50", "H 0.41 -0.17 3.39", "H -1.35 0.05 3.30", "H 0.04 -2.51 2.35", "H -0.79 -2.56 0.79", "H -1.70 -2.17 2.26", "C 2.24 -1.36 0.30", "H 1.67 -2.18 -0.11", "H 2.11 -1.34 1.39", "H 3.28 -1.52 0.06", "H 3.52 1.01 0.23", "H 2.05 1.99 0.08", "H 2.29 0.95 1.51", "H -2.33 -0.42 -0.85", "O 3.53 1.68 -2.99", "O 3.26 -0.80 -4.29", "Hf -0.71 -1.42 -3.18", "O 0.53 0.15 -3.99", "O 1.32 -1.88 -2.58", "O 4.09 -0.72 -1.83", "O 1.13 1.94 -2.33", "H 4.61 -0.04 -1.38", "O 2.32 -4.26 -0.80", "O 3.18 3.76 -0.88", "H 4.00 3.17 -0.81", "O 5.28 2.18 -1.13", "O -3.22 0.03 -0.85", "H -1.89 -3.99 -1.22", "H -1.19 3.58 -1.37", "O -1.72 2.88 -1.80", "O -1.88 0.41 -3.30", "H 1.67 -4.94 -0.56", "O -2.65 -2.01 -2.83", "H -3.01 0.98 -0.82", "H 6.11 2.18 -0.64", "H 3.22 -4.73 -0.80", "H 3.53 4.66 -0.95"]}, "run_times": ["the ground state of a slab in VASP, in PBEsol and then r²SCAN and then HSE06, with its answer to a field (163 atoms): 4,808 s on 16 vCPUs (Intel Xeon).", "a core hole of a slab in VASP, in PBEsol and then r²SCAN and then HSE06, 6 runs (163 atoms): 3,238 to 4,048 s each on 16 vCPUs (AMD EPYC, Intel Xeon)."]}